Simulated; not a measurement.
{"formula": "Ca2Au3Ga", "space_group": "Cm", "property": "Mössbauer parameters", "of": {"nucleus": "197Au"}, "method": {"name": "r²SCAN", "program": "our DFT code", "known_error": "Those of linear gold(I) were 11 to 38% too small, and those of square-planar gold(III) up to 1.9 mm/s off, most of all where the measured one is near zero."}, "notes": ["Spin–orbit coupling is left out, which can move the gradients at and beside Au. In our tests it moved some heavy elements' by next to nothing, and Bi's in Bi₂Se₃ by over half.", "Where the asymmetry is near 1, the signs and Vzz's axis say little.", "The line was fitted to shifts from −1.47 to +2.45 mm/s, so one outside that range may be further off."], "values": {"sites": {"Au1": {"isomer_shift_mm_per_s": null, "quadrupole_splitting_mm_per_s": 2.64, "Vzz_1e21_V_per_m2": 23.0, "asymmetry": 0.71, "Vzz_axis": "at 88° to its shortest bond (to Ga)"}, "Au2": {"isomer_shift_mm_per_s": null, "quadrupole_splitting_mm_per_s": 2.21, "Vzz_1e21_V_per_m2": 18.7, "asymmetry": 0.85, "Vzz_axis": "at 89° to its shortest bond (to Ga)"}, "Au3": {"isomer_shift_mm_per_s": null, "quadrupole_splitting_mm_per_s": 1.29, "Vzz_1e21_V_per_m2": 12.0, "asymmetry": 0.3, "Vzz_axis": "at 29° to its shortest bond (to Ga)"}}}, "structure": {"cell": {"a": 10.627, "b": 4.567, "c": 7.194, "beta": 131.55}, "sites": [["Ca", "2a", 0, 0, 0], ["Ca", "2a", 0.0962, 0, 0.6052], ["Au", "2a", 0.3694, 0, 0.5753], ["Au", "2a", 0.411, 0, 0.1948], ["Au", "2a", 0.7079, 0, 0.0166], ["Ga", "2a", 0.7224, 0, 0.4043]], "relaxed_in": "r²SCAN", "starting_structure": "a guess, made by putting other elements into another crystal's structure, and relaxing or resizing it with learned potentials"}, "ground_state": {"method": "r²SCAN", "program": "our DFT code", "energy_above_hull_meV_per_atom": 2, "magnetic_order": "none"}, "notes_on_the_results": {"notes": ["The parameters are for atoms at rest. Velocities are for the γ ray of 77.3 keV. The splitting has the sign of eQVzz, for the ground level's tabulated quadrupole moment Q of +547 mb (Stone, IAEA, INDC(NDS)-0833, 2021). A site's number counts its element's sites in the structure's order.", "At Au1 the isomer shift comes out as +4.74 mm/s.", "At Au2 the isomer shift comes out as +4.85 mm/s.", "At Au3 the isomer shift comes out as +4.44 mm/s.", "By Löwdin's projections in our DFT code, Au1's d orbitals hold 9.65 electrons, and dxy + dx²−y² − (dxz + dyz)/2 − dz² is −0.05, with z along the axis of Vzz; Au2's d orbitals hold 9.69 electrons, and dxy + dx²−y² − (dxz + dyz)/2 − dz² is −0.04, with z along the axis of Vzz; Au3's d orbitals hold 9.69 electrons, and dxy + dx²−y² − (dxz + dyz)/2 − dz² is +0.02, with z along the axis of Vzz. These counts move charge from anions to cations, so they compare only between sites with like neighbours, and to about 0.03 electron. A positive imbalance makes Vzz more positive, but uneven p orbitals, which aren't counted, often outweigh it.", "The isomer shift is against a source in Pt, from the density at the nucleus by a straight line that is fitted to the measured shifts of 12 sites. It misses those by nearly a fifth of their range, so the shift isn't given as a value.", "The remaining notes are on the crystal's structure and ground state.", "An estimate puts this formula's other structure higher. It rests on a stored DFT result in VASP's r²SCAN, shifted by a fit to the scale of our DFT code's r²SCAN. Only the shift depends on a structure that a learned potential relaxed."]}, "run_times": {"this_property": ["Our DFT code, r²SCAN single point with electric field gradients (6 atoms, 3,240 k-points): 2.0 min on 16 vCPUs (Intel Xeon).", "Our DFT code, r²SCAN single point with electric field gradients on a coarser k-mesh as a check (6 atoms, 1,440 k-points): 2.1 min on 4 vCPUs (Intel Xeon).", "Our DFT code, r²SCAN single point (6 atoms, 756 k-points): 49 s on 4 vCPUs (AMD EPYC).", "Together these used 43 vCPU-minutes."]}}